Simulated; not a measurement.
{"series": "Loss of OiPr from M(MeCp)(OiPr)3 as a radical, in the gas", "what_changes": "the central atom, M", "about": "These values are gathered from the members' own records, and the series may have further members that aren't given here. A pair of members is compared in the methods that have both. The methods disagree on it if two put it in opposite orders, each by more than any stated margin, and it's otherwise too close to tell if one is within that margin. Signs are counted likewise. A percentage is null where the mean size is within the margin. Agreement between methods doesn't show that they're right.", "quantities": [{"quantity": "the reaction's enthalpy at 298 K, in kJ/mol", "methods_and_checks": ["Single points, in Gaussian bases, on PBE0-D3(BJ) structures, with shared vibrational and spin–orbit terms. CCSD(T) is in a triple-zeta basis, with MP2's correction to quadruple zeta. A member may never have been made. The check that follows covers only the members that are marked as within it. On 30 measured transition metals' bond enthalpies (nearly all to F, Cl or methyl, and none of them to Zr or Hf), ωB97M-V is off by a mean of 18 kJ/mol (4.8%), and passes the marks that were set beforehand."], "members": [{"member": "Ti(MeCp)(OiPr)3", "ωB97M-V": 349.5, "PBE0-D3(BJ)": 346.4, "r²SCAN-D4": 370.7, "ωB97M(2)": 377.9}, {"member": "Zr(MeCp)(OiPr)3", "ωB97M-V": 452.5, "PBE0-D3(BJ)": 434.0, "r²SCAN-D4": 432.6, "ωB97M(2)": 457.4}, {"member": "Hf(MeCp)(OiPr)3", "ωB97M-V": 476.8, "PBE0-D3(BJ)": 454.5, "r²SCAN-D4": 452.8, "ωB97M(2)": 480.1}], "agreement": {"margin": 4.0, "all methods": {"on_each_member's_sign": {"agree": 3, "disagree": 0}, "on_each_pair's_order": {"agree": 3, "disagree": 0}}, "PBE0-D3(BJ) against ωB97M-V": {"on_each_member's_sign": {"agree": 3, "disagree": 0}, "on_each_pair's_order": {"agree": 3, "disagree": 0}, "mean_difference": -14.6, "mean_absolute_difference_as_percent_of_the_mean_size": 3.4, "mean_absolute_difference_in_changes_between_members_as_percent_of_their_mean_size": 15.1}, "r²SCAN-D4 against ωB97M-V": {"on_each_member's_sign": {"agree": 3, "disagree": 0}, "on_each_pair's_order": {"agree": 3, "disagree": 0}, "mean_difference": -7.57, "mean_absolute_difference_as_percent_of_the_mean_size": 5.1, "mean_absolute_difference_in_changes_between_members_as_percent_of_their_mean_size": 35.5}, "ωB97M(2) against ωB97M-V": {"on_each_member's_sign": {"agree": 3, "disagree": 0}, "on_each_pair's_order": {"agree": 3, "disagree": 0}, "mean_difference": 12.2, "mean_absolute_difference_as_percent_of_the_mean_size": 2.9, "mean_absolute_difference_in_changes_between_members_as_percent_of_their_mean_size": 19.7}}}, {"quantity": "the length of the bond that breaks, in Å", "methods_and_checks": ["Relaxed in PBE0-D3(BJ), in the DFT code. On 33 measured gas-phase bond lengths, PBE0-D3(BJ) is off by a mean of 0.009 Å (0.5%), and passes the marks that were set beforehand."], "members": [{"member": "Ti(MeCp)(OiPr)3", "PBE0-D3(BJ)": 1.832}, {"member": "Zr(MeCp)(OiPr)3", "PBE0-D3(BJ)": 1.936}, {"member": "Hf(MeCp)(OiPr)3", "PBE0-D3(BJ)": 1.925}]}]}